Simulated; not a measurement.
{"formula": "Y2CuGa", "space_group": "Fm-3m", "property": "Bader charges", "method": {"name": "r²SCAN, with Bader's analysis of the density", "program": "our DFT code", "known_error": "In our tests on over 100 crystals, our DFT code's and VASP's mean charges of an element differed by 0.01 e in the median, and by about 0.3 e at most, in perchlorates, where our DFT code's match a calculation with all the electrons."}, "notes": ["A Bader charge is not an oxidation state: in a salt it's usually smaller, and in an alloy it also counts how the atoms share the space.", "Our own script averages the atoms' charges, and gives any maximum of the density on a bond between two like atoms of a non-metal or metalloid to those atoms.", "Electrons between the atoms, as in an electride, count as an atom's unless the density has a maximum there."], "values": {"mean_charges_e": {"Y": 1.53, "Cu": -1.27, "Ga": -1.8}, "mean_basin_volumes_Å3": {"Y": 16.9, "Cu": 24.4, "Ga": 29.7}}, "structure": {"cell": {"a": 7.058}, "sites": [["Y", "8c", 0.25, 0.25, 0.25], ["Cu", "4a", 0, 0, 0], ["Ga", "4b", 0.5, 0.5, 0.5]], "relaxed_in": "r²SCAN", "starting_structure": "a calculated one from the Alexandria database"}, "ground_state": {"method": "r²SCAN", "program": "our DFT code", "energy_above_hull_meV_per_atom": 44, "magnetic_order": "none"}, "run_times": {"this_property": ["Our DFT code, r²SCAN single point with Bader charges (4 atoms, 13×13×13 k-mesh): 9 s on 4 vCPUs (AMD EPYC)."]}}